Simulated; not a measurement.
{"formula": "Ba2NH", "space_group": "R-3m", "property": "surface energy and band edges", "of": {"face": "(1 0 -1 1)", "termination": "half a plane of H, with Ba at 0.82 Å beneath it as cut"}, "method": {"name": "r²SCAN on a slab, with HSE06 for the band edges that are marked so", "program": "dft", "known_error": "In our tests on ten faces, ionisation energies were on average 0.4 eV off in HSE06 and 0.8 in r²SCAN, and up to 1.1 and 1.7 too low (MgO), and seven faces' affinities 0.3 and 0.4 eV off on average, and up to 0.9 and 1.2; the surface energy is untested."}, "notes": ["The band edges are the crystal's own, and leave out the face's states in the gap.", "The cut leaves half of one plane on each side, and a face that ends in a whole plane can have very different values.", "The cut breaks 10.7 Ba–H (3.03 Å) and 7.1 Ba–N (2.76 Å) bonds per nm², for the two new faces together.", "The slab is bare and stoichiometric. A learned potential (PET-OMat) chose its cut and starting positions, from which r²SCAN relaxed it, with its middle held. A reconstruction may have been missed.", "The remaining notes are on the crystal's structure and ground state.", "A real form can lie above another if it is made at high pressure or temperature. DFT can also misrank two forms, as r²SCAN puts rutile above anatase, and hcp Co above bcc.", "The gap in r²SCAN is typically 20 to 30% too narrow, by our tests."], "caution": "Some of these results are doubtful; see the notes after them.", "values": {"surface_energy_J_per_m2": 0.5, "ionisation_energy_eV": 2.11, "electron_affinity_eV": 0.76, "ionisation_energy_hse06_eV": 2.4, "electron_affinity_hse06_eV": 0.42, "gap_at_face_eV": 0.64, "empty_surface_states_below_conduction_bottom_eV": 0.71, "tensile_surface_stress_averaged_over_directions_N_per_m": 0.6, "outer_atoms_move_out_from_slab_middle_A": {"H": -0.54}}, "structure": {"cell": {"a": 4.008, "c": 20.714}, "sites": [["Ba", "6c", 0, 0, 0.2609], ["N", "3a", 0, 0, 0], ["H", "3b", 0, 0, 0.5]], "relaxed_in": "r²SCAN", "starting_structure": "a measured one from the Crystallography Open Database", "slab": {"atoms": 56, "thickness_A": 24.0, "surface_cell": {"a": 4.01, "b": 14.0, "gamma": 90.0}}}, "ground_state": {"method": "r²SCAN", "program": "dft", "energy_above_hull_meV_per_atom": 13, "magnetic_order": "none"}, "notes_on_the_results": {"notes": ["The lowest of the face's empty states lies only 1.47 eV under the vacuum level, and so may reach well outside the face.", "The remaining notes are on the crystal's structure and ground state.", "The crystal lies 13 meV per atom above another structure of this formula, one from OQMD in space group P-3m1."]}, "run_times": {"this_property": ["The learned potential PET-OMat, first guess at the structure, which DFT may not use (4 atoms): 8 s on 4 vCPUs (AMD EPYC).", "The learned potential PET-OMat, screening and relaxations of candidate slabs, 3 runs (at most 128 atoms): from 23 s (1 face) to 2.2 min (13 faces) on 16 vCPUs, summing to 3.4 min.", "r²SCAN relaxation in a fixed cell, 6 runs (cell with vacuum): from 9 s (20 atoms, 8 k-points, 6 steps) to 57 s (56 atoms, 12 k-points, 4 steps) on 16 vCPUs, summing to 2.2 min.", "r²SCAN single point, 9 runs: from 8 s (4 atoms, 135 k-points) to 43 s (28 atoms, 15 k-points, cell with vacuum) on 4 vCPUs (Intel Xeon), summing to 3.1 min.", "r²SCAN single point, 3 runs (cell with vacuum): from 21 s (40 atoms, 8 k-points) to 31 s (56 atoms, 14 k-points) on 16 vCPUs (Intel Xeon), summing to 75 s.", "r²SCAN single point with band energies, 3 runs (cell with vacuum): from 19 s (24 atoms, 15 k-points, bands at 26 k-points) to 73 s (56 atoms, 14 k-points, bands at 21 k-points) on 16 vCPUs (Intel Xeon), summing to 2.0 min.", "r²SCAN single point with band energies, 2 runs (4 atoms, bands at 1 k-point): 5 s (196 k-points) and 5 s (75 k-points) on 4 vCPUs (Intel Xeon).", "HSE06 single point with band energies (4 atoms, 196 k-points, bands at 5 k-points): 13 s on 16 vCPUs (AMD EPYC).", "HSE06 single point, 3 runs (cell with vacuum): from 16 s (16 atoms, 6 k-points) to 2.8 min (40 atoms, 8 k-points) on 16 vCPUs (Intel Xeon), summing to 3.7 min.", "Together these used 3.6 vCPU-hours.", "These runs were for 3 cuts of its faces together."]}}